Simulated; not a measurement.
{"formula": "MnNbVO6", "space_group": "P2_1/m", "property": "magnetic ground state among collinear orders", "method": {"name": "r²SCAN+U (U = 1.7 eV on Mn and 1 eV on V)", "program": "dft", "known_error": "On oxides and halides with a U in our tests, it told rightly whether a magnet has a net moment or is an antiferromagnet in 158 of 184, missed measured ordered moments by 0.3 μB on average, and gave an order to 10 of 11 that really have none. Its competing phases and elements may have used any of our builds. Put on one zero, their energies agreed within 0.13 meV per atom in nine of ten, but about one magnetic run in fifty ended in another state."}, "notes": ["The moments are spins alone, and a site's is that within a sphere whose radius is about 0.4 of its atom's shortest bond.", "In our tests on oxides of divalent Mn or Ni, the gap in r²SCAN with a U was mostly too narrow, by up to 1.8 eV."], "caution": "Some of these results are doubtful; see the notes after them.", "structure": {"cell": {"a": 6.78, "b": 3.644, "c": 9.213, "beta": 108.17}, "sites": [["Mn", "2e", 0.2303, 0.25, 0.2445], ["Nb", "2e", 0.777, 0.25, 0.4264], ["V", "2e", 0.696, 0.25, 0.0574], ["O", "2e", 0.1216, 0.25, 0.5606], ["O", "2e", 0.3828, 0.25, 0.9485], ["O", "2e", 0.5396, 0.25, 0.267], ["O", "2e", 0.7114, 0.25, 0.6043], ["O", "2e", 0.7986, 0.25, 0.9161], ["O", "2e", 0.9084, 0.25, 0.2186]], "relaxed_in": "r²SCAN+U (U = 1.7 eV on Mn and 1 eV on V)", "starting_structure": "a calculated one from the Open Quantum Materials Database"}, "values": {"magnetic_order": "antiferromagnetic", "kind_of_order_is_decided_in_this_method": true, "net_moment_μB_per_formula_unit": 0.0, "site_moments_μB": {"Mn": [4.1, -4.1], "V": [0.13, -0.13]}, "list_of_orders": [{"order": "the ground state's order (spins opposed in none of the Mn–Mn pairs at 3.64 Å, none at 4.96 Å, all at 5.30 Å and none at 6.66 Å)", "energy_meV_per_magnetic_atom": -1.3}, {"order": "spins opposed in none of the Mn–Mn pairs at 3.64 Å, none at 4.96 Å, all at 5.30 Å and all at 6.66 Å", "energy_meV_per_magnetic_atom": -0.5}, {"order": "spins opposed in none of the Mn–Mn pairs at 3.64 Å, none at 4.96 Å, none at 5.30 Å and all at 6.66 Å", "energy_meV_per_magnetic_atom": -0.3}, {"order": "parallel spins", "energy_meV_per_magnetic_atom": 0}, {"order": "spins opposed in all of the Mn–Mn pairs at 3.64 Å, half at 4.96 Å, half at 5.30 Å and half at 6.66 Å", "energy_meV_per_magnetic_atom": 6.1}]}, "ground_state": {"method": "r²SCAN+U", "program": "dft", "energy_above_hull_meV_per_atom": 38}, "notes_on_the_results": {"notes": ["By their coarse meshes of k-points, the list's energies can be several meV off.", "Spins are parallel out to 4.96 Å, and opposed in all of the Mn–Mn pairs at 5.30 Å and in none at 6.66 Å. The spins form (100) layers 3.0 to 3.5 Å apart, two up and two down.", "This is the lowest state found from ten collinear starts. The list's distances and energies, per Mn, are from rougher runs with fewer k-points, on the structure relaxed from parallel spins. With the full k-points, and relaxed only where that promised a gain, this state lies 1.3 meV per Mn below parallel spins. Relaxing this order promised next to no gain, so its structure is the one to which the parallel start relaxed. The list leaves out further states, from +0.9 up."]}}